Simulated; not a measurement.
{"formula": "Y5In4", "space_group": "P6_3/mcm", "property": "plasma frequency and Fermi velocity", "method": {"name": "r²SCAN", "program": "The DFT code and BoltzTraP2 26.3.1", "known_error": "In our tests on 28 metals, its plasma frequencies missed the measured ones by 13% in the median and were mostly too high, most of all in the magnets Fe and FeSn, at 1.7 and 2.6 times the measured."}, "notes": ["BoltzTraP2 interpolated the bands from 264 irreducible k-points. The sums over the Fermi surface are at 300 K, without spin–orbit coupling. The plasma frequency is Drude's, unscreened. All electrons are taken to have one mean free path λ, which isn't calculated. Correlations that make electrons heavier are left out.", "These are the figures of the magnetic order that is given, and can change much with that order."], "caution": "The crystal's structure or ground state is in some doubt; see the notes after the results.", "values": {"plasma_frequency_eV": 1.84, "rms_fermi_velocity_1e5_m_per_s": 2.45, "resistivity_times_mean_free_path_1e-16_ohm_m2": 39.9, "lowest_plasma_frequency_eV": 1.48, "highest_plasma_frequency_eV": 2.41, "resistivity_times_mean_free_path_along_best_axis_1e-16_ohm_m2": 24.5, "resistivity_times_mean_free_path_along_worst_axis_1e-16_ohm_m2": 58.3, "spin_polarisation_of_current_percent": 3}, "structure": {"cell": {"a": 9.29, "c": 6.686}, "sites": [["Y", "4d", "1/3", "2/3", 0], ["Y", "6g", 0.2856, 0, 0.25], ["In", "2b", 0, 0, 0], ["In", "6g", 0.6252, 0, 0.25]], "relaxed_in": "r²SCAN", "starting_structure": "a calculated one from the Alexandria database"}, "ground_state": {"method": "r²SCAN", "program": "dft", "energy_above_hull_meV_per_atom": 22, "magnetic_order": "ferromagnetic"}, "notes_on_the_results": {"notes": ["The plasma frequency is 1.48 eV in the ab plane and 2.41 along c, with a root mean square of 1.84.", "The resistivity times λ is 58.3 × 10⁻¹⁶ Ω m² in the ab plane and 24.5 along c, with a harmonic mean of 39.9.", "The mean plasma frequency is 1.32 eV for the majority spin and 1.28 eV for the minority spin, which add in squares. In these sums the two spins have 0.34 and 0.26 states per eV and atom, with root-mean-square velocities of 2.32 and 2.61 × 10⁵ m/s. With one relaxation time, the current's spin polarisation is 3%, in favour of the majority spin.", "The remaining notes are on the crystal's structure and ground state.", "DFT often gives a metal weak moments that the real one lacks, so this one's may not be real."]}, "run_times": {"this_property": ["r²SCAN single point with band energies, 7 runs (18 atoms, 216 k-points, spin-polarised): from 40 s (bands at 20 k-points) to 2.5 min (bands at 320 k-points) on 16 vCPUs (AMD EPYC), summing to 11 min.", "BoltzTraP2, band interpolation and Boltzmann transport, 4 runs (18 atoms): from 4 s (21 bands, 20 irreducible k-points) to 4 s (24 bands, 264 irreducible k-points) on 4 vCPUs, summing to 16 s.", "Together these used 3.0 vCPU-hours."]}}